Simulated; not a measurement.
{"formula": "Tl2TbDySe4", "space_group": "P2/m", "property": "effective masses", "method": {"name": "r²SCAN+rVV10 without spin–orbit coupling or phonons, as the bare bands' conductivity masses, averaged over each edge's carriers at 300 K", "program": "Our DFT code and BoltzTraP2 26.3.1", "known_error": "We have no test with 4f electrons in the core, and in our tests against HSE06 with spin–orbit coupling, r²SCAN's mean masses were 8% off for the electrons of 12 semiconductors and 13% off for the holes of nine, which were mostly too light."}, "notes": ["A carrier's mass is the harmonic mean over directions.", "The distance to the next band is the least at one k-point, among the states within 0.1 eV of the edge.", "Spin–orbit coupling on its heavy atoms can change the masses markedly.", "Real 4f levels, which are left out, can lie within the gap, and then take the place of a band edge.", "Coordinates of k are in the reciprocal axes of the conventional cell.", "The remaining notes are on the crystal's structure and ground state.", "Tb and Dy are calculated as trivalent, with their 4f electrons held in the core, so those moments and levels are left out. Their PAW files are pslibrary's, regenerated with an added f projector that was set by agreement with VASP.", "The gap in r²SCAN+rVV10 is typically 20 to 30% too narrow, by our tests.", "The ground state's values with spin–orbit coupling are our DFT code's without it, plus the changes that VASP finds in r²SCAN, since our DFT code can't add it with our PAW files that hold 4f electrons in the core."], "values": {"electron_mass_mₑ": 0.79, "electron_masses_by_direction_mₑ": {"along b": 0.55, "along a": 0.57, "normal to the ab plane": 4.5}, "electron_density_of_states_mass_mₑ": 3.0, "effective_density_of_conduction_states_at_300_K_per_cm3": 1.3e+20, "conduction_bottom_at": "zone-boundary point k = (0.5, 0.5, −0.5)", "distance_to_the_next_conduction_band_eV": 0.02, "hole_mass_mₑ": 0.28, "hole_masses_by_direction_mₑ": {"normal to the ab plane": 0.16, "along b": 0.44, "along a": 0.44}, "hole_density_of_states_mass_mₑ": 0.3, "effective_density_of_valence_states_at_300_K_per_cm3": 4.2e+18, "valence_top_at": "zone-boundary point k = (0, 0, 0.5)", "distance_to_the_next_valence_band_eV": 0.98}, "structure": {"cell": {"a": 7.166, "b": 4.137, "c": 8.055, "beta": 107.24}, "sites": [["Tl", "1a", 0, 0, 0], ["Tl", "1e", 0.5, 0.5, 0], ["Tb", "1f", 0, 0.5, 0.5], ["Dy", "1g", 0.5, 0, 0.5], ["Se", "2m", 0.2366, 0, 0.7066], ["Se", "2n", 0.2657, 0.5, 0.2939]], "relaxed_in": "r²SCAN+rVV10", "starting_structure": "a calculated one from the Alexandria database"}, "ground_state": {"method": "r²SCAN+rVV10", "program": "our DFT code", "energy_above_hull_meV_per_atom": 0, "magnetic_order_without_4f_moments": "none"}, "run_times": {"this_property": ["Our DFT code, r²SCAN+rVV10 single point with band energies, 5 runs (8 atoms, 48 k-points): from 8 s (bands at 72 k-points) to 15 s (bands at 280 k-points) on 16 vCPUs, summing to 57 s.", "Our DFT code, r²SCAN+rVV10 single point with band energies (8 atoms, 48 k-points, bands at 45 k-points): 19 s on 4 vCPUs (Intel Xeon).", "BoltzTraP2, band interpolation and Boltzmann transport (8 atoms, 5 bands, 619 irreducible k-points): 29 s on 4 vCPUs (AMD EPYC).", "Together these used 18 vCPU-minutes."]}}